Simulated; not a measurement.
{"formula": "Mg2V2O7", "space_group": "P-1", "property": "pair of antisites", "of": {"defect": "Mg and V on each other's sites", "charge": 0}, "method": {"name": "r²SCAN supercell, relaxed in a fixed cell", "program": "dft", "known_error": "It wasn't checked against measurement; in seven tests a larger cell changed it by up to 0.34 eV, and may change it by more where the two atoms aren't neighbours or leave their sites."}, "notes": ["Two nearby atoms of unlike elements, from among Mg and V, were exchanged in a supercell of 88 atoms that repeats every 10.5 Å, and all atoms were relaxed in the fixed cell.", "Only the neutral defect was calculated, though in a crystal with a gap a charged one may cost less.", "An element's sites are numbered in the order in which the structure lists them.", "The remaining notes are on the crystal's structure and ground state.", "A real form can lie above another if it is made at high pressure or temperature. DFT can also misrank two forms, as r²SCAN puts rutile above anatase, and hcp Co above bcc.", "In our tests on thirteen oxides of pentavalent V, the gap in r²SCAN was from 13% narrower than the measured one to 30% wider, and more often wider."], "structure": {"cell": {"a": 4.93, "b": 5.407, "c": 10.593, "alpha": 101.01, "beta": 102.38, "gamma": 98.56}, "sites": [["Mg", "2i", 0.012, 0.2896, 0.084], ["Mg", "2i", 0.0738, 0.2869, 0.5832], ["V", "2i", 0.3575, 0.2905, 0.8634], ["V", "2i", 0.4621, 0.1524, 0.3598], ["O", "2i", 0.1325, 0.4599, 0.7863], ["O", "2i", 0.1925, 0.0784, 0.933], ["O", "2i", 0.2095, 0.0543, 0.4379], ["O", "2i", 0.2642, 0.6147, 0.5402], ["O", "2i", 0.2929, 0.5813, 0.0449], ["O", "2i", 0.317, 0.2636, 0.2345], ["O", "2i", 0.3981, 0.1193, 0.7096]], "relaxed_in": "r²SCAN", "starting_structure": "a measured one from the Crystallography Open Database"}, "values": {"energy_to_exchange_two_nearby_atoms_eV": 2.91}, "ground_state": {"method": "r²SCAN", "program": "dft", "energy_above_hull_meV_per_atom": 9, "magnetic_order": "none"}, "notes_on_the_results": {"notes": ["The cheapest pair is Mg1–V1 (3.16 Å), whose exchange takes 2.91 eV.", "The mean distance to the atoms that were nearest to each site goes from 2.08 to 1.95 Å with V on Mg1's site (6 O, which end at 1.65 to 2.48 Å) and from 1.73 to 1.96 Å with Mg on V1's site (4 O, which end at 1.84 to 2.15 Å). The distances that shorten by 0.4 Å or more, to under 3.6 Å, are 1 O–V from 2.06 to 1.65 Å, 1 O–V from 2.35 to 1.84 Å, 1 O–O from 3.20 to 2.68 Å, 1 O–O from 3.35 to 2.88 Å, 1 O–O from 3.65 to 3.15 Å, 1 O–O from 3.88 to 3.47 Å and 1 more, which may include new bonds.", "The crystal's gap in r²SCAN is 3.12 eV, and the swap leaves 4.0 electrons in it, about 0.6 eV above the valence band, and 2.0 electrons in it, about 1.5 eV above the valence band, and 2.0 empty states in it, about 2.4 eV above the valence band, and 4.0 empty states in it, about 2.7 eV above the valence band. Further empty levels lie down to about 0.3 eV under the conduction band, and further filled levels lie up to about 0.1 eV above the valence band.", "A learned potential (PET-OMat) gave DFT its first guesses. It also pushed the atoms around this pair to look for other minima, and the lowest that it reached in that way led DFT to the same energy as another starting structure. Also relaxed: Mg2–V1 (2.99 Å), 0.06 eV higher; Mg1–V2 (3.54 Å), 0.06 eV higher; Mg1–V1 (3.59 Å), 0.24 eV higher; Mg1–V1 (3.17 Å), 0.30 eV higher; Mg2–V2 (3.38 Å), 0.92 eV higher; Mg2–V2 (3.51 Å), 1.09 eV higher; Mg2–V2 (3.29 Å), 1.43 eV higher; Mg1–V1 (3.56 Å), 1.57 eV higher. Further pairs were relaxed only with that potential, which can't rule out Mg1–V1 (3.44 Å) and Mg2–V2 (3.58 Å).", "The remaining notes are on the crystal's structure and ground state.", "The crystal lies 9 meV per atom above another structure of this formula, a measured one (COD 9009746) in space group P2_1/c."]}, "run_times": {"this_property": ["The learned potential PET-OMat, relaxations of a supercell with an antisite pair (88 atoms, 11 defect positions): 3.5 min on 16 vCPUs (AMD EPYC).", "r²SCAN relaxation in a fixed cell, 13 runs (88 atoms, 8 k-points): from 37 s (7 steps) to 80 s (8 steps) on 16 vCPUs (AMD EPYC), summing to 13 min.", "r²SCAN single point, 28 runs: from 11 s (22 atoms, 108 k-points) to 1.7 min (88 atoms, 8 k-points, spin-polarised) on 16 vCPUs (AMD EPYC), summing to 26 min.", "r²SCAN single point (22 atoms, 32 k-points): 10 s on 4 vCPUs (AMD EPYC).", "Together these used 11 vCPU-hours.", "Its runs, timed or not, include those on the perfect crystal."]}}